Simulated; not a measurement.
{"formula": "Mg3Au4Ge", "space_group": "R-3m", "property": "orbital make-up of the electronic states", "method": {"name": "r²SCAN, with Löwdin's projections of the states", "program": "our DFT code", "known_error": "In our tests on 61 crystals, our DFT code and VASP agreed within 0.05 eV on a centre and 1 point on a share nine times in ten, but another choice of orbitals often changes a share by 10 to 60% of itself, and typically moves a centre by 0.1 eV, or by 0.3 for an early metal's d and 0.7 for a metal's p."}, "notes": ["Our DFT code projects the states on free atoms' orbitals, made orthogonal by Löwdin's method, and our own script averages over energy, so counts and shares are approximate.", "A shell's centre is the mean energy of the middle 80% of its filled states, over all its element's atoms, and its marks are the means around their 10% and 90% points. Its count includes its share of the bonds, so a formally empty shell has one too.", "Energies are from the Fermi level, and states are counted down to −12 eV, or −17 for Ge 4s and Ge 4p. A shell may have gaps between its marks, so its centre is a mean and needn't be a level. Weight in a distant band can pull a mark far out, and the centre too.", "Densities of states are of both spins, and are converged to about 5%, except beside narrow peaks and in dips. Those at the Fermi level are averaged over about 0.1 eV, so beside a steep edge they take in its tail.", "These states are calculated without spin–orbit coupling, which would split Au 5d."], "caution": "Some of these results are doubtful; see the notes after them.", "structure": {"cell": {"a": 4.611, "c": 22.996}, "sites": [["Mg", "3a", 0, 0, 0], ["Mg", "6c", 0, 0, 0.2496], ["Au", "6c", 0, 0, 0.122], ["Au", "6c", 0, 0, 0.3716], ["Ge", "3b", 0, 0, 0.5]], "relaxed_in": "r²SCAN", "starting_structure": "a calculated one from the Alexandria database"}, "values": {"filled_shells": {"Au 5d": {"electrons_per_atom": 9.8, "centre_eV": -5.07, "lower_mark_eV": -6.2, "upper_mark_eV": -3.8}, "Ge 4s": {"electrons_per_atom": 1.8, "centre_eV": -8.3, "lower_mark_eV": -10.7, "upper_mark_eV": -2.0}, "Ge 4p": {"electrons_per_atom": 3.3, "centre_eV": -3.85, "lower_mark_eV": -7.1, "upper_mark_eV": -0.7}}, "states_at_the_fermi_level_per_eV_per_atom": 0.29, "mean_states_per_eV_per_atom_in_ranges_from_the_fermi_level": {"−1.5 to 0 eV": 0.27, "−0.3 to 0 eV": 0.29, "0 to 0.3 eV": 0.27, "0 to 1.5 eV": 0.29}, "shares_at_the_fermi_level_percent": {"Ge 4p": 20, "Au 5d": 10, "Ge 4s": 4, "the rest": 66}, "states_at_the_fermi_level_per_eV_per_atom_of_its_element": {"Au 5d": 0.06, "Ge 4s": 0.087, "Ge 4p": 0.46}}, "ground_state": {"method": "r²SCAN", "program": "our DFT code", "energy_above_hull_meV_per_atom": 85, "magnetic_order": "none"}, "notes_on_the_results": {"notes": ["Within 1.5 eV of the Fermi level the density of states, per eV and atom and averaged over about 0.1 eV, is highest (0.39) at +1.45 eV. Within 1.5 eV of the Fermi level it is lowest (0.21) at +0.45 eV.", "The rest of the states lies in shells that aren't named, such as most elements' outer s, or in no orbital, as between the atoms. At the Fermi level it is so large that the named shells are a poor description. Most metals' empty p shells aren't projected on, so their neighbours' counts and shares take in part of that weight."]}, "run_times": {"this_property": ["Our DFT code, r²SCAN single point with density of states (8 atoms, 9×9×9 k-mesh, 17×17×17 k-mesh for the density of states): 26 s on 16 vCPUs (AMD EPYC)."]}}